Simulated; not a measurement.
{"capacitor": "A film of polar (Pca2₁) Hf₀.₅Zr₀.₅O₂ (111), 6 cation planes thick, at the polar bulk's lattice, between Ir(111) electrodes", "model": "It's a periodic stack at 0 K, which starts as one domain with abrupt, coherent interfaces, though the search may move their outermost anions. One slab of the electrode joins the film's top to the next image's bottom, which shorts the capacitor. The cell's area is 45.3 Å², each plane has 4 of the film's cations, and the electrodes are strained onto it. The alloy is one ordered arrangement, with the same composition in every layer, so its gap can differ from a random alloy's. Unless a change is named, the film starts stoichiometric, with each face ending in a whole plane of O, one for each outermost cation. Its polar axis is at about 55° to its normal. Polarisation is counted from the cubic fluorite's, with every O kept between its two planes of cations.", "method": "Plane-wave PAW DFT in VASP 6.6.1 at 520 eV, with 4 irreducible k-points, Gaussian smearing of 0.15 eV and no spin. For each face the learned potential PET-MAD proposed structures, from a basin-hopping search of the registry and the outermost atoms' places, at one orientation of the electrode. Where it found several low ones, they were ranked by three DFT steps each, in a film of 4 cation planes whose middle was held as in the bulk. The whole stack's atoms and its third cell vector were then relaxed in r²SCAN+rVV10, with PET-MAD proposing the steps. Every other method is a single point on that structure. A barrier is the distance from the Fermi level to the film's band edge, extrapolated to its outermost cations along the straight line of the electrostatic potential at its middle's atoms, whose slope is the field. In a polar (001) fluorite that line is fitted with a tail from each face, which falls to 31% a plane, so its field is the one that the middle would have without the faces' distortions. r²SCAN+rVV10's edges are those of a crystal that repeats the film's middle, on a Γ-centred mesh and without spin–orbit coupling. Each other method's edges are those, moved by its difference from r²SCAN+rVV10 in the bulk. r²SCAN+rVV10, PBEsol, LDA and RPBE, whose gaps are too small, are each self-consistent in the whole stack, as is TASK, whose gap is wider. The values with HSE06's edges keep r²SCAN+rVV10's potential and Fermi level in the stack. The polarisation is the Berry phase of the crystal that repeats the middle, and the displacement field adds the electrons' response to the film's field, by PBEsol's optical permittivity. A layer's offset is null where it lacks a fifth or more of the bulk's anions. A contact is a pair within 1.2 times the sum of its covalent radii, and isn't a bond where anions lie between two metals.", "known_errors": "These ideal interfaces miss our marks against measured ones, which are rough, oxidised and full of defects. Our 52 barriers with HSE06's edges are a mean of 0.6 eV (28%) off, counting three that we couldn't calculate as wholly wrong, and their changes between electrodes 0.47 eV (94%), with 71% of signs right. In GaN the Fermi level always came out too near the valence band, by up to 1.2 eV. In our own tests, HSE06 in the whole stack differed from its edges alone by a mean of 0.15 eV, and by up to 0.7 (25%). An electrode twice as thick moved two stacks' barriers by up to 0.07 eV (3%), and Quantum ESPRESSO matched VASP's PBEsol barriers to a mean of 0.01 eV (under 1%). The barriers' changes on switching also miss our mark. Eight are a mean of 0.7 eV (130%) from measured ones, which is worse than guessing no change. SrRuO₃'s screening length on BaTiO₃ is 2.1 and 3.4 times two measured ones. An electrode twice as thick moved two stacks' changes by 0.05 eV (14 and 10%). Faces of nearly the same energy can have very different barriers, and the search can miss a lower one. Between HfO₂, Hf₀.₅Zr₀.₅O₂ and ZrO₂ on one electrode, beyond the usual shift between those films, 30% of the barriers differed by over 0.25 eV (14% of their mean), and the worst by 2.5 eV, which can reverse the change on switching. So such a difference may come from the face that was found, and not from the film or electrode.", "numerical_checks": "The relaxation took 5 DFT points, and left a largest force of 0.013 eV/Å. A single point with spin ended with no moment over 0.05 µB. A finer k-mesh moves PBEsol's barriers by up to 0.005 eV (0.1% of its gap), and the voltage across the film from 0.129 to 0.131 V (by 2%).", "the_film's_bulk": {"lattice": "stress-free", "atoms_in_its_cell": 12, "that_cell's_r²SCAN+rVV10_edges_A": [5.245, 5.035, 5.057], "angles_deg": [90.0, 90.0, 90.0], "gaps_eV": {"r²SCAN+rVV10": 4.59, "PBEsol": 4.03, "LDA": 3.97, "RPBE": 4.14, "TASK": 5.33, "HSE06": 5.75}, "the_polar_phase's_r²SCAN+rVV10_polarisation_across_the_film_uC_per_cm2": 31.9, "its_PBEsol_optical_permittivity": 5.31}, "the_electrodes": {"crystal": "fcc Ir", "face": "Ir(111)", "r²SCAN+rVV10_bulk_a_b_c_A": [3.847, 3.847, 3.847], "principal_strains_to_fit_the_film_percent": [1.8, -0.8], "atomic_planes": 5, "atoms_in_its_first_plane": {"Ir": 7}}, "on_switching": {"about": "The downward state is the upward one inverted. Each polarity has its own lowest interfaces, so these include any change in their bonding or registry, which a real electrode may not follow. The effective screening length is ε₀ times the barrier's change over the displacement field's, and is negative where that bonding outweighs the imperfect screening.", "either_electrode": {"electron_barrier_with_the_polarisation_pointing_away_less_towards_it_eV": {"r²SCAN+rVV10": -0.14, "PBEsol": -0.13, "LDA": -0.12, "RPBE": -0.14, "TASK": -0.14, "the_methods_agree_in_sign": "yes", "PBEsol_on_a_finer_k-mesh": -0.13}, "r²SCAN+rVV10_effective_screening_length_A": -0.018}}, "polarised_upwards": {"outcome": "It stays polar, with 106% of the bulk's polarisation across its middle.", "between_the_outermost_cation_planes_A": 14.72, "barriers_at_the_bottom_and_top_eV": {"HSE06's edges on r²SCAN+rVV10's line-up": {"for_electrons": [2.56, 2.7], "for_holes": [3.17, 3.03]}, "r²SCAN+rVV10": {"for_electrons": [2.14, 2.28], "for_holes": [2.43, 2.29]}, "PBEsol": {"for_electrons": [1.84, 1.97], "for_holes": [2.16, 2.04]}, "LDA": {"for_electrons": [1.78, 1.91], "for_holes": [2.17, 2.04]}, "RPBE": {"for_electrons": [1.9, 2.04], "for_holes": [2.21, 2.08]}, "TASK": {"for_electrons": [2.57, 2.71], "for_holes": [2.74, 2.6]}, "PBEsol_on_a_finer_k-mesh": {"for_electrons": [1.84, 1.97], "for_holes": [2.16, 2.03]}}, "upward_field_in_the_film_MV_per_cm": {"r²SCAN+rVV10": 1.0, "PBEsol": 0.9, "LDA": 0.8, "RPBE": 0.9, "TASK": 1.0}, "r²SCAN+rVV10_in_the_middle": {"upward_polarisation_of_its_structure_at_no_field_uC_per_cm2": 33.8, "upward_displacement_field_uC_per_cm2": 34.3, "strain_across_the_film_percent": 0.0}, "r²SCAN+rVV10_cation_planes_from_the_bottom": {"height_A": [0.0, 2.95, 5.9, 8.85, 11.8, 14.72], "cations'_offset_above_their_layer's_anions_A": [0.13, 0.18, 0.18, 0.18, 0.17, 0.24], "that_offset_in_the_bulk_A": [0.17, 0.17, 0.17, 0.17, 0.17, 0.17], "states_at_the_Fermi_level_per_eV_and_cation": [0.053, 0.0031, 0.00018, 0.00021, 0.0041, 0.074], "nearest_phase_of_each_layer": ["polar upwards", "polar upwards", "polar upwards", "polar upwards", "polar upwards", "polar upwards, but distorted"], "cations'_mean_Bader_charge_e": [2.6, 2.67, 2.67, 2.67, 2.67, 2.55]}, "r²SCAN+rVV10_interfaces": {"bottom": {"outermost_cations_to_the_electrode's_first_plane_A": 2.95, "that_plane's_buckling_A": 0.16, "outermost_non-metals'_heights_beyond_those_cations_A": {"O": [0.42, 0.77, 0.87, 1.02]}, "contacts_from_the_film_to_the_electrode": [{"pair": "O–Ir", "per_nm2": 8.8, "shortest_and_mean_A": [1.98, 2.14]}, {"pair": "Hf–Ir", "per_nm2": 15.5, "shortest_and_mean_A": [2.99, 3.45]}, {"pair": "Zr–Ir", "per_nm2": 13.3, "shortest_and_mean_A": [3.06, 3.39]}], "Bader_charge_of_the_electrode's_nearer_half_e_per_nm2": 0.71, "outermost_non-metals'_mean_Bader_charges_e": {"O": -1.21}, "search": "PET-MAD relaxed 192 structures, and DFT tried 2. In J/m² over the chosen one they had 0.00, 0.03 in r²SCAN+rVV10, roughly, and 0.00, 0.07 on PET-MAD."}, "top": {"outermost_cations_to_the_electrode's_first_plane_A": 2.77, "that_plane's_buckling_A": 0.18, "outermost_non-metals'_heights_beyond_those_cations_A": {"O": [-0.31, 0.62, 0.73, 0.78]}, "contacts_from_the_film_to_the_electrode": [{"pair": "O–Ir", "per_nm2": 6.6, "shortest_and_mean_A": [2.03, 2.08]}, {"pair": "Zr–Ir", "per_nm2": 15.5, "shortest_and_mean_A": [2.88, 3.31]}, {"pair": "Hf–Ir", "per_nm2": 13.3, "shortest_and_mean_A": [2.94, 3.28]}], "Bader_charge_of_the_electrode's_nearer_half_e_per_nm2": -1.38, "outermost_non-metals'_mean_Bader_charges_e": {"O": -1.24}, "search": "PET-MAD relaxed 192 structures, and DFT tried 3. In J/m² over the chosen one they had 0.00, 0.08, 0.00 in r²SCAN+rVV10, roughly, and 0.00, 0.04, 0.06 on PET-MAD."}}, "r²SCAN+rVV10_structure": {"formula": "O48Hf12Zr12Ir35", "cell_A": [[-3.486, 6.227, 0.0], [-7.27, 0.0, 0.0], [-3.074, -1.591, 29.254]], "only_these_atoms_are_printed": "those from 0.7 Å inside the outermost cations' planes to 3.7 Å outside", "atoms_x_y_z_A": "Ir -6.45 0.16 -3.02; Ir -5.85 2.78 -2.99; Ir -7.92 4.57 -2.99; Ir -3.88 1.02 -2.97; Ir -1.22 1.88 -2.92; Ir -3.29 3.71 -2.89; Ir -5.33 5.46 -2.87; O -7.91 4.49 -1.02; O -1.08 1.65 -0.87; O -3.33 4.14 -0.77; O -5.50 5.34 -0.52; O -5.65 1.17 -0.42; Hf -3.55 6.19 -0.18; Zr -5.20 3.16 -0.03; Zr -7.40 6.22 -0.02; Hf -8.97 3.23 0.22; O -3.44 2.00 0.55; O -5.02 5.49 14.16; O -8.64 3.54 14.41; Hf -6.75 4.28 14.59; Hf -4.89 1.38 14.74; Zr -3.24 4.27 14.75; Zr -1.07 1.29 14.81; O -6.48 0.14 15.34; O -2.99 1.72 15.45; O -5.07 3.38 15.50; Ir -5.90 0.54 17.38; Ir -7.32 5.00 17.45; Ir -3.20 1.47 17.49; Ir -7.90 2.37 17.50; Ir -5.27 3.27 17.52; Ir -4.69 5.92 17.54; Ir -2.64 4.15 17.56"}}, "run_times": ["r²SCAN+rVV10 relaxation of the film's bulk crystal in VASP (12 atoms): 830 s on 32 vCPUs (AMD EPYC).", "r²SCAN+rVV10, PBEsol, LDA, RPBE, TASK band edges of the film's bulk crystal in VASP (12 atoms): 117 s on 32 vCPUs (AMD EPYC).", "HSE06 band edges of the film's bulk crystal in VASP (12 atoms): 3,415 s on 32 vCPUs (AMD EPYC).", "r²SCAN+rVV10 Berry phases and PBEsol optical permittivity of the film's bulk crystal in VASP (12 atoms): 938 s on 32 vCPUs (AMD EPYC).", "r²SCAN+rVV10 relaxation of an electrode's bulk crystal in VASP (4 atoms): 359 s on 16 vCPUs (AMD EPYC).", "search for an interface's structure with the learned potential PET-MAD, 2 runs (71 atoms): 267 to 488 s each on 32 vCPUs (AMD EPYC, Intel Xeon).", "first relaxation of a capacitor with the learned potential PET-MAD, 5 runs (83 to 107 atoms): 11 to 18 s each on 8 vCPUs (AMD EPYC, Intel Xeon).", "r²SCAN+rVV10 relaxation of a capacitor in VASP, with steps from PET-MAD, 5 runs (83 to 107 atoms): 1,301 to 2,638 s each on 32 vCPUs (AMD EPYC, Intel Xeon).", "r²SCAN+rVV10 single point of a capacitor in VASP, with Bader charges by critic2 (107 atoms): 960 s on 32 vCPUs (AMD EPYC).", "PBEsol, LDA, RPBE single points of a capacitor in VASP (107 atoms): 667 s on 32 vCPUs (AMD EPYC).", "PBEsol single point of a capacitor in VASP (107 atoms): 824 s on 32 vCPUs (AMD EPYC).", "r²SCAN+rVV10 single point of a capacitor with spin in VASP (107 atoms): 1,402 s on 32 vCPUs (Intel Xeon).", "TASK single point of a capacitor in VASP (107 atoms): 919 s on 32 vCPUs (AMD EPYC).", "r²SCAN+rVV10 band edges and Berry phase of a crystal that repeats the film's middle in VASP (12 atoms): 64 s on 32 vCPUs (Intel Xeon)."]}